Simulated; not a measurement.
{"formula": "Sc4Pt2AuZn", "space_group": "R-3m", "property": "Bader charges", "method": {"name": "r²SCAN, with Bader's analysis of the density", "program": "our DFT code", "known_error": "In our tests on over 100 crystals, our DFT code's and VASP's mean charges of an element differed by 0.01 e in the median, and by about 0.3 e at most, in perchlorates, where our DFT code's match a calculation with all the electrons."}, "notes": ["A Bader charge is not an oxidation state: in a salt it's usually smaller, and in an alloy it also counts how the atoms share the space.", "Our own script averages the atoms' charges, and gives any maximum of the density on a bond between two like atoms of a non-metal or metalloid to those atoms.", "Electrons between the atoms, as in an electride, count as an atom's unless the density has a maximum there.", "The values leave out spin–orbit coupling."], "structure": {"cell": {"a": 4.679, "c": 23.156}, "sites": [["Sc", "6c", 0, 0, 0.1243], ["Sc", "6c", 0, 0, 0.3754], ["Pt", "6c", 0, 0, 0.2433], ["Au", "3a", 0, 0, 0], ["Zn", "3b", 0, 0, 0.5]], "relaxed_in": "r²SCAN", "starting_structure": "a calculated one from the Alexandria database"}, "values": {"mean_charges_e": {"Sc": 1.63, "Pt": -2.11, "Au": -1.6, "Zn": -0.7}, "mean_basin_volumes_Å3": {"Sc": 10.7, "Pt": 28.8, "Au": 26.6, "Zn": 19.2}}, "ground_state": {"method": "r²SCAN", "program": "our DFT code", "energy_above_hull_meV_per_atom": 12, "magnetic_order": "none"}, "run_times": {"this_property": ["Our DFT code, r²SCAN single point with Bader charges (8 atoms, 784 k-points): 20 s on 4 vCPUs (AMD EPYC)."]}}